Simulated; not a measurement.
{"formula": "SnSb2Te4", "space_group": "R-3m", "property": "Bader charges", "method": {"name": "r²SCAN+rVV10, with Bader's analysis of the density", "program": "our DFT code", "known_error": "In our tests on over 100 crystals, our DFT code's and VASP's mean charges of an element differed by 0.01 e in the median, and by about 0.3 e at most, in perchlorates, where our DFT code's match a calculation with all the electrons."}, "notes": ["Sites are numbered by element in the order of the structure's list, and are given only where an element's atoms differ by 0.05 e or more.", "A Bader charge is not an oxidation state: in a salt it's usually smaller, and in an alloy it also counts how the atoms share the space.", "Our own script averages the atoms' charges, and gives any maximum of the density on a bond between two like atoms of a non-metal or metalloid to those atoms.", "The values leave out spin–orbit coupling.", "The remaining notes are on the crystal's structure and ground state.", "Without spin–orbit coupling, a narrow gap in r²SCAN+rVV10 of a compound of Sb, Te, Hg or Tl can be too wide as well as too narrow.", "With spin–orbit coupling a gap in r²SCAN+rVV10 is usually too narrow, so it needn't be nearer the real one than the gap without."], "structure": {"cell": {"a": 4.337, "c": 41.914}, "sites": [["Sn", "3a", 0, 0, 0], ["Sb", "6c", 0, 0, 0.4254], ["Te", "6c", 0, 0, 0.1317], ["Te", "6c", 0, 0, 0.2884]], "relaxed_in": "r²SCAN+rVV10", "starting_structure": "a calculated one from the Materials Project"}, "values": {"mean_charges_e": {"Sn": 0.69, "Sb": 0.6, "Te": -0.47}, "charges_of_unlike_sites_e": {"Te1": -0.35, "Te2": -0.59}, "mean_basin_volumes_Å3": {"Sn": 25.1, "Sb": 26.1, "Te": 37.6}}, "ground_state": {"method": "r²SCAN+rVV10", "program": "our DFT code", "energy_above_hull_meV_per_atom": 1, "magnetic_order": "none"}, "run_times": {"this_property": ["Our DFT code, r²SCAN+rVV10 single point with Bader charges (7 atoms, 196 k-points): 22 s on 4 vCPUs (AMD EPYC)."]}}